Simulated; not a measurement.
{"formula": "Na4Sc3CrTe8", "space_group": "R-3m", "property": "altermagnetism and spin splitting", "method": {"name": "r²SCAN+rVV10", "program": "dft", "known_error": "Its classing of a given order agreed with a second analysis for all 137 antiferromagnets in our tests, so it is as sure as the calculated order and structure."}, "notes": ["These values belong to the calculated collinear order, which may well not be the real one, and another order would have others.", "The values leave out spin–orbit coupling.", "The remaining notes are on the crystal's structure and ground state.", "The ground state's band edges weren't searched for again with spin–orbit coupling, so its gap with that may be too wide. The ground state's two gaps alone don't show whether spin–orbit coupling has inverted the bands.", "Without a U, the gap in r²SCAN+rVV10 of a compound with moments on an open d shell can be several times too narrow.", "With spin–orbit coupling a gap in r²SCAN+rVV10 is usually too narrow, unless the bands are inverted, so it needn't be nearer the real one than the gap without.", "r²SCAN+rVV10 can choose the wrong magnetic order, or give one to a crystal that really has none."], "values": {"is_altermagnet": false, "largest_spin_moment_within_a_sphere_μB": 3.24}, "structure": {"cell": {"a": 8.342, "c": 22.177}, "sites": [["Na", "3a", 0, 0, 0], ["Na", "9e", 0.5, 0, 0], ["Sc", "9d", 0.5, 0, 0.5], ["Cr", "3b", 0, 0, 0.5], ["Te", "6c", 0, 0, 0.2414], ["Te", "18h", 0.1609, 0.8391, 0.5723]], "relaxed_in": "r²SCAN+rVV10", "starting_structure": "a calculated one from the Alexandria database"}, "ground_state": {"method": "r²SCAN+rVV10", "program": "dft", "energy_above_hull_meV_per_atom": 20, "magnetic_order": "antiferromagnetic"}, "notes_on_the_results": {"notes": ["In the calculated order, spins are opposed in 2/3 of the Cr–Cr pairs at 8.34 Å and in 2/3 at 8.82 Å. The real crystal's pattern can be another.", "It isn't an altermagnet, since a translation takes one spin's atoms to the other's, which makes the two spins' bands the same at every k-point. None of the orders that were searched is one."]}}